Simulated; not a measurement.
{"formula": "Y2Pt", "space_group": "Pnma", "property": "surface energy and work function", "of": {"face": "(1 0 0)", "termination": "Y, with Y at 0.96 Å and Pt at 1.66 Å beneath it as cut"}, "method": {"name": "r²SCAN on a slab", "program": "dft", "known_error": "In our r²SCAN tests, work functions were 0.2 eV too low on average and up to 0.7 (37 faces of 16 crystals), and five elements' mean surface energies within 21% of measurement; compounds' are untested."}, "notes": ["The surface stress is rough: in our test on one face of a metal, it went from 0.8 to 1.9 N/m with the mesh and the thickness.", "The cut parts a slightly buckled plane of atoms, and a face that ends in the whole plane can have very different values.", "The cut breaks 18.9 Y–Y (3.41 to 3.47 Å) and 14.2 Y–Pt (2.87 to 3.06 Å) bonds per nm², for the two new faces together.", "The slab is bare and stoichiometric. A learned potential (PET-OMat) chose its cut and starting positions, from which r²SCAN relaxed it. A reconstruction may have been missed, and no other thickness was tried.", "The values leave out spin–orbit coupling."], "values": {"surface_energy_J_per_m2": 1.27, "work_function_eV": 2.73, "tensile_surface_stress_averaged_over_directions_N_per_m": 2.1, "outer_atoms_move_out_from_slab_middle_A": {"Y": -0.36}}, "structure": {"cell": {"a": 7.151, "b": 4.802, "c": 8.8}, "sites": [["Y", "4c", 0.0085, 0.25, 0.166], ["Y", "4c", 0.1428, 0.25, 0.5826], ["Pt", "4c", 0.2412, 0.25, 0.9083]], "relaxed_in": "r²SCAN", "starting_structure": "a calculated one from the Materials Project", "slab": {"atoms": 24, "thickness_A": 14.3, "surface_cell": {"a": 4.8, "b": 8.8, "gamma": 90.0}}}, "ground_state": {"method": "r²SCAN", "program": "dft", "energy_above_hull_meV_per_atom": 0, "magnetic_order": "none"}, "notes_on_the_results": {"notes": ["Another cut of this face gives 1.23 J/m², as the mean of its two sides.", "Another cut of this face gives 1.24 J/m², as the mean of its two sides."]}, "run_times": {"this_property": ["The learned potential PET-OMat, first guess at the structure, which DFT may not use (12 atoms): 7 s on 4 vCPUs (AMD EPYC).", "The learned potential PET-OMat, screening and relaxations of candidate slabs, 3 runs (at most 112 atoms): from 34 s (1 face) to 3.2 min (13 faces) on 16 vCPUs, summing to 4.8 min.", "r²SCAN relaxation in a fixed cell, 5 runs (cell with vacuum): from 36 s (24 atoms, 40 k-points, 5 steps) to 3.3 min (48 atoms, 20 k-points, 6 steps) on 16 vCPUs, summing to 8.9 min.", "r²SCAN single point, 9 runs: from 20 s (12 atoms, 784 k-points) to 2.5 min (48 atoms, 42 k-points, cell with vacuum) on 16 vCPUs (AMD EPYC), summing to 9.2 min.", "Together these used 6.1 vCPU-hours.", "These runs were for 5 cuts of its faces together."]}}